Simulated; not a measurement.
{"step": "AlFI3* → AlI3* + F*", "face": "γ-TiAl(110)", "about": "Part of a network of reactions for the thermal atomic layer deposition of TiAl on itself. The slab was cut from the crystal at rev-vdW-DF2's lattice (a = 2.808, c = 4.064 Å), and is 8.4 Å thick, with its lowest 57% of atoms held and Al outermost. Its indices are those of the usual four-atom cell, whose a is √2 times that one. In rev-vdW-DF2 it had the lowest surface energy, by only 1 to 3%, of 8 endings of 5 low-index faces that aren't polar, each in its smallest cell, at chemical potentials midway between those of the film's equilibria with its two neighbouring solids. In rev-vdW-DF2's tests of this slab with Cl, CO and an adatom, a finer k-mesh than the energies' moved an energy of adsorption by up to 0.02 eV (1.3%), a wider cell (where the site was the same) by 0.02 eV (1.4%), and more held layers by 0.09 eV (6.0%), where the percentages are of those energies' mean size. The film is taken to be this form of the crystal, though it may grow in another, or be amorphous. The clean slab has no moment in rev-vdW-DF2, but r²SCAN+rVV10 has a magnetic state that is 5 meV an atom lower, which isn't used.", "method": "Plane-wave PAW DFT in our DFT code. rev-vdW-DF2 made the structures and vibrations, from starts that learned potentials proposed, and r²SCAN+rVV10, optB88-vdW and RPBE are single points on those structures. optB88-vdW is close kin to rev-vdW-DF2, so their agreement shows little, and RPBE has no dispersion, so it binds large fragments too weakly. A star marks what is adsorbed. Each fragment is alone in its cell on a clean face, where a film that grows is crowded and rough. Energies are electronic, with no zero-point energy unless they say so. The slab is Al48Ti36, with its lowest 48 atoms held, in a cell of 1.37 nm² by 27.5 Å, with a dipole correction. Its k-mesh is 2×2 shifted for structures and 3×3 for energies, which are extrapolated from a Gaussian smearing of 0.2 eV. Each energy had a search for lower electronic states. rev-vdW-DF2's also tested for a magnet, and the other methods have spin only where it found one. Wavenumbers are with the slab held still, so by the reduced mass the stretch of a bond to one of its atoms is too low, by up to about half where that atom is much the lighter. Reactants and products are each at their lowest found, and apart, from runs that aren't among those timed here. For a metal complex that any cycle doses, a whole silane, H2, O2, O3 and N2O, that is only among the forms in which it lands from the gas. Atoms count as bonded within 1.22 times the sum of their covalent radii plus 0.1 Å, and hollows of different stacking aren't told apart.", "search": "The learned potential PET-MAD began 36 scans and 80 guesses with the bonds half made, and refined the lowest. Another learned potential climbed from 32 copies of the lowest tops. DFT tried 2 of the lowest paths, and a lower one may exist. Moves between sites and conformers are taken to be faster than the step. One calculator jumped between all these structures, which is the likely cause of any warning on its trajectory's energy.", "known_errors": ["Against 15 barriers of small molecules on Ru, Rh, Ir and NiAl, derived from measurements (three are those of functionals that match molecular beams, one of them RPBE), the mean absolute error was 0.41 eV (46% of the mean size) in rev-vdW-DF2, 0.50 (55%) in r²SCAN+rVV10, 0.35 (39%) in optB88-vdW and 0.16 (18%) in RPBE. On average rev-vdW-DF2 put the 7 from the gas 0.56 eV (77%) too low, the 5 splittings on the surface 0.29 eV (31%) too low and the 3 recombinations 0.28 eV (22%) too high. In rev-vdW-DF2, 29 differences between them of over 0.2 eV (0.87 on average) were 58% off, and 86% had the right sign. So rev-vdW-DF2 missed our pass mark (0.2 eV and 25%, with differences under 50% off and 85% right in sign). RPBE met it. Trends between faces are barely tested. No measured case had a halogen, a precursor or a large ligand, or was on Mo or a silicide.", "In all 26 whole reactions that were checked against tabulated enthalpies (of metal halides, carbonyls and RuO₄), all four methods put the way from the gaseous precursor to the film too far uphill, by a mean 1.6 to 1.9 eV a molecule (47% to 57% of the mean size). Their spread doesn't show this error, and how it's shared among the steps is unknown.", "A random 162 steps were searched again on PET-MAD alone, about three times as hard and from another seed. In rev-vdW-DF2 its top was over 0.1 eV lower (about 14% of a typical barrier) in 24, and that much higher in 11. Only 10 of the lower ones were converged saddles that lead to the products, and those were at most 0.5 eV lower.", "As a test of the program alone, VASP made r²SCAN+rVV10 single points on the same structures for 1099 steps of smaller fragments without spin. Its barriers differed from our DFT code's by a mean 0.004 eV (0.6% of their mean size), and by at most 0.03."], "outcome": "On the lowest proposed path DFT couldn't converge this step's saddle, so the barrier is only an estimate, which may be too high or too low. The top is no stationary point: DFT relaxed it with its reacting coordinates held where PET-MAD's path was highest, and with springs on any other bond within the adsorbate that was about to part. Its distances from the slab were held too, as a first relaxation slid away from that point or was otherwise unsound. ", "in_rev-vdW-DF2": {"apart": {"AlFI3*": "F to 1 Al; I to 1 Al (×2)", "F*": "F to 2 Al"}, "at_the_top": {"bonds_to_the_slab_Å": {"I3–Al(s)": [2.89], "I4–Al(s)": [2.88], "I5–Al(s)": [2.79]}, "own_bonds_Å": {"Al1–F2": 1.67, "Al1–I3": 2.59, "Al1–I4": 2.59, "Al1–I5": 2.64}, "bader_charge_e": -0.85, "bader_charges_e": {"Al1": 2.18, "F2": -0.88, "I3": -0.71, "I4": -0.71, "I5": -0.72}, "work_function_eV": {"clean": 4.29, "with_it": 4.84}, "largest_move_of_a_slab_atom_Å": 0.21, "wavenumbers_cm-1": "49i 14 16 19 34 44 61 70 89 143 147 166 292 323 770", "structure_Å": "Al1 0.00 0.00 3.18; F2 -0.26 0.18 4.82; I3 -0.62 -2.50 2.90; I4 2.46 0.79 2.93; I5 -1.93 1.73 2.68; Al(s) -1.21 -2.13 0.09; Al(s) 2.82 0.68 0.08; Al(s) -1.18 0.68 0.21"}}, "notes": ["AlI3* has no energy, as it relaxed to AlI2* + I*.", "Past the top further bonds part, to give AlI2* + F* + I*, so the path doesn't end at the equation's products, and any backward rate follows only from detailed balance."], "run_times": ["a search for a fragment's poses with the learned potential PET-MAD (89 atoms): 517 s on 16 vCPUs (AMD EPYC).", "a search for a step's saddles with the learned potential PET-MAD (89 atoms): 3,327 s on 16 vCPUs (AMD EPYC).", "rev-vdW-DF2 search for a saddle and its ends in our DFT code, with the learned potential PET-MAD choosing the steps (89 atoms): 4,546 s on 16 vCPUs (AMD EPYC).", "rev-vdW-DF2 relaxation of a slab in our DFT code (84 atoms): 24 s on 16 vCPUs (AMD EPYC).", "rev-vdW-DF2 single point on a slab in our DFT code, with a search for lower electronic states, 3 runs (84 to 89 atoms): 22 to 430 s each on 16 vCPUs (AMD EPYC, Intel Xeon).", "r²SCAN+rVV10 single point on a slab in our DFT code, with a search for lower electronic states, 2 runs (84 to 89 atoms): 122 to 259 s each on 16 vCPUs (AMD EPYC, Intel Xeon).", "optB88-vdW single point on a slab in our DFT code, with a search for lower electronic states, 2 runs (84 to 89 atoms): 37 to 83 s each on 16 vCPUs (AMD EPYC, Intel Xeon).", "RPBE single point on a slab in our DFT code, with a search for lower electronic states, 2 runs (84 to 89 atoms): 27 to 62 s each on 16 vCPUs (AMD EPYC).", "searches for saddles and their ends with a learned potential, and not DFT (89 atoms): 13 s on one shared H100.", "rev-vdW-DF2 relaxation of a held top in our DFT code, with the learned potential PET-MAD choosing the steps (89 atoms): 63 s on 16 vCPUs (AMD EPYC).", "rev-vdW-DF2 force constants of an adsorbate by finite differences in our DFT code (89 atoms): 389 s on 16 vCPUs (AMD EPYC)."]}